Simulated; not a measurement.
{"step": "CH2N* → HCN* + H*", "face": "NiAl(100)", "about": "Part of a network of reactions for the thermal atomic layer deposition of NiAl on itself. The slab was cut from the crystal at rev-vdW-DF2's lattice (a = 2.881 Å), and is 8.6 Å thick, with its lowest 57% of atoms held and Al outermost. In rev-vdW-DF2 its surface energy is 26% above that of the lowest face that was tried, (110), at chemical potentials midway between those of the film's equilibria with its two neighbouring solids. In rev-vdW-DF2's tests of this slab with Cl, CO and an adatom, a finer k-mesh than the energies' moved an energy of adsorption by up to 0.02 eV (1.4%), a wider cell (where the site was the same) by 0.007 eV (0.4%), and more held layers by 0.03 eV (1.9%), where the percentages are of those energies' mean size.", "method": "Plane-wave PAW DFT in our DFT code. rev-vdW-DF2 made the structures and vibrations, from starts that learned potentials proposed, and r²SCAN+rVV10, optB88-vdW and RPBE are single points on those structures. optB88-vdW is close kin to rev-vdW-DF2, so their agreement shows little, and RPBE has no dispersion, so it binds large fragments too weakly. A star marks what is adsorbed. Each fragment is alone in its cell on a clean face, where a film that grows is crowded and rough. Energies are electronic, with no zero-point energy unless they say so. The slab is Al48Ni36, with its lowest 48 atoms held, in a cell of 1.00 nm² by 25 Å, with a dipole correction. Its k-mesh is 2×2 shifted for structures and 3×3 shifted for energies, which are extrapolated from a Gaussian smearing of 0.2 eV. Each energy had a search for lower electronic states. rev-vdW-DF2's also tested for a magnet, and the other methods have spin only where it found one. Wavenumbers are with the slab held still, so by the reduced mass the stretch of a bond to one of its atoms is too low, by up to about half where that atom is much the lighter. Reactants and products are each at their lowest found, and apart, from runs that aren't among those timed here. Atoms count as bonded within 1.22 times the sum of their covalent radii plus 0.1 Å, and hollows of different stacking aren't told apart.", "search": "The learned potential PET-MAD began 18 scans and 40 guesses with the bonds half made, and refined the lowest, which it also tried at 24 other places. Another learned potential climbed from 32 copies of the lowest tops. DFT tried 1 of the lowest paths, and a lower one may exist. Moves between sites and conformers are taken to be faster than the step. One calculator jumped between all these structures, which is the likely cause of any warning on its trajectory's energy.", "known_errors": ["Against 15 barriers of small molecules on Ru, Rh, Ir and NiAl, derived from measurements (three are those of functionals that match molecular beams, one of them RPBE), the mean absolute error was 0.41 eV (46% of the mean size) in rev-vdW-DF2, 0.50 (55%) in r²SCAN+rVV10, 0.35 (39%) in optB88-vdW and 0.16 (18%) in RPBE. On average rev-vdW-DF2 put the 7 from the gas 0.56 eV (77%) too low, the 5 splittings on the surface 0.29 eV (31%) too low and the 3 recombinations 0.28 eV (22%) too high. In rev-vdW-DF2, 29 differences between them of over 0.2 eV (0.87 on average) were 58% off, and 86% had the right sign. So rev-vdW-DF2 missed our pass mark (0.2 eV and 25%, with differences under 50% off and 85% right in sign). RPBE met it. Trends between faces are barely tested. No measured case had a halogen, a precursor or a large ligand, or was on Mo or a silicide.", "A random 162 steps were searched again on PET-MAD alone, about three times as hard and from another seed. In rev-vdW-DF2 its top was over 0.1 eV lower (about 14% of a typical barrier) in 24, and that much higher in 11. Only 10 of the lower ones were converged saddles that lead to the products, and those were at most 0.5 eV lower.", "As a test of the program alone, VASP made r²SCAN+rVV10 single points on the same structures for 1099 steps of smaller fragments without spin. Its barriers differed from our DFT code's by a mean 0.004 eV (0.6% of their mean size), and by at most 0.03."], "outcome": "The top is a saddle that was converged on DFT's forces, with a negative curvature along its mode. DFT relaxations from its two sides gave the structures before and after it. Those could stop at 0.05 eV/Å, so either may be a shelf and no true minimum.", "top_above_the_reactants_eV": {"rev-vdW-DF2": 0.68, "r²SCAN+rVV10": 0.67, "optB88-vdW": 0.67, "RPBE": 0.72, "range": "0.05 eV, 7% of their mean size (0.01 eV without RPBE)"}, "reaction_energy_eV": {"rev-vdW-DF2": -0.22, "r²SCAN+rVV10": -0.22, "optB88-vdW": -0.27, "RPBE": -0.11, "range": "0.16 eV, 78% of their mean size (0.05 eV without RPBE)", "signs": "agree"}, "rates": {"about": "By transition-state theory, at kT/h over the highest in free energy of the top and the two sides, with no tunnelling, diffusion or count of equivalent paths. Where two fragments meet, a constant is per site, and is to be multiplied by both coverages. The adsorbate's atoms vibrate harmonically on a rigid slab, with imaginary modes and those under 50 cm⁻¹ raised to that, which understates the entropy of what is loosely bound.", "°C": [200, 300, 400], "forward": {"rev-vdW-DF2_zero_point_change_to_the_top_eV": -0.16, "rev-vdW-DF2_prefactor_over_the_top_at_300_°C_per_s": "8.4e+12", "log10_rate_constant_per_s": {"rev-vdW-DF2": [7.3, 8.3, 9.1], "r²SCAN+rVV10": [7.4, 8.4, 9.1], "optB88-vdW": [7.4, 8.4, 9.2], "RPBE": [6.9, 8.0, 8.8], "range": [0.5, 0.4, 0.4], "range_without_RPBE": [0.1, 0.1, 0.1]}}, "backward": {"rev-vdW-DF2_zero_point_change_to_the_top_eV": -0.02, "rev-vdW-DF2_prefactor_over_the_top_at_300_°C_per_s": "1.0e+13", "log10_rate_constant_per_s": {"rev-vdW-DF2": [3.6, 5.3, 6.5], "r²SCAN+rVV10": [3.7, 5.4, 6.6], "optB88-vdW": [3.2, 5.0, 6.2], "RPBE": [4.4, 6.0, 7.0], "range": [1.2, 1.0, 0.8], "range_without_RPBE": [0.5, 0.4, 0.4]}}}, "in_rev-vdW-DF2": {"apart": {"CH2N*": "C to 1 Al; N to 2 Al", "HCN*": "C to 2 Al; N to 2 Al", "H*": "H to 1 Al"}, "along_the_path": {"before": {"eV_against_the_top_on_the_structures_mesh": -0.68, "parting_C1–H2_Å": 1.11, "bonded": "C to 1 Al; N to 2 Al"}, "top": {"eV_against_the_top_on_the_structures_mesh": 0.0, "parting_C1–H2_Å": 1.96, "bonded": "C to 1 Al; H to 1 Al; N to 2 Al"}, "after": {"eV_against_the_top_on_the_structures_mesh": -0.02, "parting_C1–H2_Å": 2.36, "bonded": "C to 1 Al; H to 1 Al; N to 2 Al"}}, "at_the_top": {"bonds_to_the_slab_Å": {"C1–Al(s)": [2.09], "H2–Al(s)": [1.64], "N4–Al(s)": [1.93, 1.93]}, "own_bonds_Å": {"C1–H3": 1.1, "C1–N4": 1.35}, "bader_charge_e": -2.37, "bader_charges_e": {"C1": -0.08, "H2": -0.6, "H3": 0.05, "N4": -1.74}, "work_function_eV": {"clean": 4.22, "with_it": 4.23}, "largest_move_of_a_slab_atom_Å": 0.24, "wavenumbers_cm-1": "396i 222 292 373 403 464 591 806 1168 1204 1662 2923", "structure_Å": "C1 0.00 0.00 1.65; H2 0.10 1.95 1.64; H3 -0.15 0.30 2.70; N4 1.22 -0.43 1.28; Al(s) -1.40 -0.19 0.12; Al(s) 0.08 2.23 0.03; Al(s) 2.45 0.45 0.09; Al(s) 1.00 -1.79 -0.06"}}, "run_times": ["a search for a fragment's poses with the learned potential PET-MAD (88 atoms): 122 s on 16 vCPUs (AMD EPYC).", "a search for a step's saddles with the learned potential PET-MAD (88 atoms): 1,574 s on 16 vCPUs (Intel Xeon).", "rev-vdW-DF2 search for a saddle and its ends in our DFT code, with the learned potential PET-MAD choosing the steps (88 atoms): 286 s on 16 vCPUs (AMD EPYC).", "rev-vdW-DF2 relaxation of a slab in our DFT code (84 atoms): 53 s on 16 vCPUs (Intel Xeon).", "rev-vdW-DF2 single point on a slab in our DFT code, with a search for lower electronic states, 3 runs (84 to 88 atoms): 25 to 516 s each on 16 vCPUs (AMD EPYC, Intel Xeon).", "r²SCAN+rVV10 single point on a slab in our DFT code, with a search for lower electronic states, 2 runs (84 to 88 atoms): 146 to 214 s each on 16 vCPUs (Intel Xeon).", "optB88-vdW single point on a slab in our DFT code, with a search for lower electronic states, 2 runs (84 to 88 atoms): 37 to 83 s each on 16 vCPUs (AMD EPYC, Intel Xeon).", "RPBE single point on a slab in our DFT code, with a search for lower electronic states, 2 runs (84 to 88 atoms): 25 to 58 s each on 16 vCPUs (AMD EPYC, Intel Xeon).", "searches for saddles and their ends with a learned potential, and not DFT (88 atoms): 24 s on one shared H100.", "rev-vdW-DF2 force constants of an adsorbate by finite differences in our DFT code (88 atoms): 926 s on 16 vCPUs (Intel Xeon)."]}